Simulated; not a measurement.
{"formula": "Fe2Pt8In", "space_group": "C2/m", "property": "orbital make-up of the electronic states", "method": {"name": "r²SCAN, with Löwdin's projections of the states", "program": "our DFT code", "known_error": "In our tests on 61 crystals, our DFT code and VASP agreed within 0.05 eV on a centre and 1 point on a share nine times in ten, but another choice of orbitals often changes a share by 10 to 60% of itself, and typically moves a centre by 0.1 eV, or by 0.3 for an early metal's d and 0.7 for a metal's p."}, "notes": ["Our DFT code projects the states on free atoms' orbitals, made orthogonal by Löwdin's method, and our own script averages over energy, so counts and shares are approximate.", "A shell's centre is the mean energy of the middle 80% of its filled states, over all its element's atoms, and its marks are the means around their 10% and 90% points. Its count includes its share of the bonds, so a formally empty shell has one too.", "Energies are from the Fermi level, and states are counted down to −12 eV, or −17 for In 5s and In 5p. A shell may have gaps between its marks, so its centre is a mean and needn't be a level. Weight in a distant band can pull a mark far out, and the centre too.", "Densities of states are of both spins, and are converged to about 5%, except beside narrow peaks and in dips. Those at the Fermi level are averaged over about 0.1 eV, so beside a steep edge they take in its tail.", "The rest of the states lies in shells that aren't named, such as most elements' outer s, or in no orbital, as between the atoms. Most metals' empty p shells aren't projected on, so their neighbours' counts and shares take in part of that weight.", "These states are calculated without spin–orbit coupling, which would split In 5p and Pt 5d.", "The remaining notes are on the crystal's structure and ground state.", "r²SCAN puts the magnetic metals Cr, Fe and Co too low in energy beside many of their compounds, so one that has been made can seem unstable, most of all where that element is among its competing phases.", "r²SCAN can give a metal moments that are too large, or that the real one lacks, and can choose the wrong order."], "values": {"filled_shells": {"Fe 3d": {"electrons_per_atom": 6.4, "centre_eV": -3.95, "lower_mark_eV": -6.0, "upper_mark_eV": -1.2}, "Pt 5d": {"electrons_per_atom": 9.0, "centre_eV": -3.44, "lower_mark_eV": -6.0, "upper_mark_eV": -1.0}, "In 5s": {"electrons_per_atom": 1.1, "centre_eV": -7.01, "lower_mark_eV": -9.4, "upper_mark_eV": -2.1}, "In 5p": {"electrons_per_atom": 2.3, "centre_eV": -4.59, "lower_mark_eV": -7.7, "upper_mark_eV": -1.2}}, "states_at_the_fermi_level_per_eV_per_atom": 0.63, "mean_states_per_eV_per_atom_in_ranges_from_the_fermi_level": {"−1.5 to 0 eV": 0.93, "−0.3 to 0 eV": 0.66, "0 to 0.3 eV": 0.56, "0 to 1.5 eV": 0.72}, "shares_at_the_fermi_level_percent": {"Pt 5d": 65, "Fe 3d": 20, "In 5p": 3, "In 5s": 1, "the rest": 11}, "states_at_the_fermi_level_per_eV_per_atom_of_its_element": {"Fe 3d": 0.69, "Pt 5d": 0.56, "In 5s": 0.046, "In 5p": 0.23}}, "structure": {"cell": {"a": 14.066, "b": 3.961, "c": 6.268, "beta": 106.1}, "sites": [["Fe", "4i", 0.2752, 0, 0.3505], ["Pt", "4i", 0.1008, 0, 0.4647], ["Pt", "4i", 0.1828, 0, 0.9198], ["Pt", "4i", 0.3526, 0, 0.7913], ["Pt", "4i", 0.4523, 0, 0.2782], ["In", "2a", 0, 0, 0]], "relaxed_in": "r²SCAN", "starting_structure": "a calculated one from the Alexandria database"}, "ground_state": {"method": "r²SCAN", "program": "our DFT code", "energy_above_hull_meV_per_atom": 55, "magnetic_order": "ferromagnetic"}, "notes_on_the_results": {"notes": ["Within 1.5 eV of the Fermi level the density of states, per eV and atom and averaged over about 0.1 eV, is highest (1.22) at the lower end of that range. Within 1.5 eV of the Fermi level it is lowest (0.46) at the upper end of that range."]}, "run_times": {"this_property": ["Our DFT code, r²SCAN single point with density of states (11 atoms, 486 k-points, 3,179-point k-mesh for the density of states, spin-polarised): 2.7 min on 16 vCPUs (AMD EPYC)."]}}